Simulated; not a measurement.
{"formula": "MnFeRuGa", "space_group": "Cm", "property": "electric field gradients and quadrupole couplings", "method": {"name": "r²SCAN", "program": "dft", "known_error": "In our tests on 74 crystals, none a known magnet or with a U, 83 quadrupole couplings lay typically 10% from the measured ones, but small ones can be far off, and in four salts with nearly degenerate d orbitals Fe's Mössbauer splittings were mostly 1.6 to 3 times too large."}, "notes": ["The gradients are for atoms at rest. Vzz is the tensor's principal value of largest size. A coupling is the size of eQVzz/h, for the isotope's tabulated quadrupole moment Q (Stone, IAEA, INDC(NDS)-0833, 2021). A site's number counts its element's sites in the structure's order.", "The gradients are those of the magnetic state, whose order, uneven filling of the orbitals or slight distortion can give a site a gradient or an asymmetry that the structure's symmetry forbids. Where it makes a site's atoms differ, the largest is given. An NQR line leaves out the hyperfine field of that order, which would split it.", "The remaining notes are on the crystal's structure and ground state.", "r²SCAN puts the magnetic metals Cr, Fe and Co too low in energy beside many of their compounds, so one that has been made can seem unstable, most of all where that element is among its competing phases.", "r²SCAN can give a metal moments that are too large, or that the real one lacks, and can choose the wrong order."], "caution": "Some of these results are doubtful; see the notes after them.", "values": {"sites": {"Mn1": {"Vzz_1e21_V_per_m2": 1.13, "asymmetry": 0.62, "isotope": "55Mn", "quadrupole_coupling_size_MHz": 9.03, "highest_NQR_line_MHz": 2.54}, "Mn2": {"Vzz_1e21_V_per_m2": -1.23, "asymmetry": 0.21, "isotope": "55Mn", "quadrupole_coupling_size_MHz": 9.81, "highest_NQR_line_MHz": 2.92}, "Fe1": {"Vzz_1e21_V_per_m2": -6.87, "asymmetry": 0.86}, "Fe2": {"Vzz_1e21_V_per_m2": 6.92, "asymmetry": 0.94}, "Ru1": {"Vzz_1e21_V_per_m2": 4.92, "asymmetry": 0.08, "isotope": "101Ru", "quadrupole_coupling_size_MHz": 54.7, "highest_NQR_line_MHz": 16.4}, "Ru2": {"Vzz_1e21_V_per_m2": 2.78, "asymmetry": 0.59, "isotope": "101Ru", "quadrupole_coupling_size_MHz": 30.9, "highest_NQR_line_MHz": 8.76}, "Ga1": {"Vzz_1e21_V_per_m2": -0.51, "asymmetry": 0.14, "Vzz_axis": "at 12° to its shortest bond (to Ru)", "isotope": "69Ga", "quadrupole_coupling_size_MHz": 2.09, "highest_NQR_line_MHz": 1.05}, "Ga2": {"Vzz_1e21_V_per_m2": 0.5, "asymmetry": 0.2, "Vzz_axis": "at 17° to its shortest bond (to Fe)", "isotope": "69Ga", "quadrupole_coupling_size_MHz": 2.07, "highest_NQR_line_MHz": 1.04}}}, "structure": {"cell": {"a": 7.717, "b": 3.99, "c": 7.732, "beta": 117.65}, "sites": [["Mn", "2a", 0, 0, 0], ["Mn", "2a", 0.4949, 0, 0.4996], ["Fe", "2a", 0.1261, 0, 0.3766], ["Fe", "2a", 0.6191, 0, 0.8744], ["Ru", "2a", 0.3747, 0, 0.122], ["Ru", "2a", 0.8689, 0, 0.627], ["Ga", "2a", 0.2415, 0, 0.7477], ["Ga", "2a", 0.7541, 0, 0.2518]], "relaxed_in": "r²SCAN", "starting_structure": "a calculated one from the Open Quantum Materials Database"}, "ground_state": {"method": "r²SCAN", "program": "dft", "energy_above_hull_meV_per_atom": 85, "magnetic_order": "antiferromagnetic"}, "notes_on_the_results": {"notes": ["By Löwdin's projections, Ga1's p orbital along the axis of Vzz holds 0.94 electrons, and the two across it 0.92 each on average; Ga2's p orbital along the axis of Vzz holds 0.91 electrons, and the two across it 0.93 each on average. These counts move charge from anions to cations, so they compare only between sites with like neighbours, and to about 0.03 electron. In our tests an imbalance of under 0.2 electron followed the gradient poorly.", "At Mn1, Mn2, Fe1, Fe2, Ru1 and Ru2, a coarser mesh of k-points may change the gradient by up to a quarter, or by 0.04 × 10²¹ V/m² where it is small.", "Where the asymmetry is near 1, Vzz's sign and axis say little.", "The remaining notes are on the crystal's structure and ground state.", "The crystal's relaxation began in space group F-43m with 4 atoms in the primitive cell, and didn't keep that symmetry."]}, "run_times": {"this_property": ["r²SCAN single point with electric field gradients, 2 runs (16 atoms, spin-polarised): 85 s (432 k-points) and 2.3 min (864 k-points) on 16 vCPUs (AMD EPYC).", "r²SCAN single point (16 atoms, 1,024 k-points, spin-polarised): 4.7 min on 16 vCPUs (Intel Xeon).", "Together these used 2.2 vCPU-hours."]}}